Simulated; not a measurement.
{"fragment": "ring-C6", "formula": "C6", "abbreviations": {"ring-C6": "a ring of bare carbon atoms, C6"}, "face": "Rh(111)", "about": "Part of a survey of atoms and small clusters of C, B, Si and P, some with N or O, which a precursor or co-reactant might leave in the thermal atomic layer deposition of Rh on itself. The slab was cut from the crystal at rev-vdW-DF2's lattice (a = 3.811 Å), and is 6.6 Å thick, with its lowest 50% of atoms held. In rev-vdW-DF2's tests of this slab with Cl, CO and an adatom, a finer k-mesh than the energies' moved an energy of adsorption by up to 0.01 eV (0.6%), a wider cell (where the site was the same) by 0.04 eV (2.1%), and more held layers by 0.06 eV (3.0%), where the percentages are of those energies' mean size. The clean slab has no moment in rev-vdW-DF2, but r²SCAN+rVV10 has a magnetic state that is 3 meV an atom lower, which isn't used.", "method": "Plane-wave PAW DFT. rev-vdW-DF2 made the structures and vibrations, from starts that learned potentials proposed, and r²SCAN+rVV10, optB88-vdW and RPBE are single points on those structures. optB88-vdW is close kin to rev-vdW-DF2, so their agreement shows little, and RPBE has no dispersion, so it binds large fragments too weakly. A star marks what is adsorbed. Each fragment is alone in its cell on a clean face, where a film that grows is crowded and rough. Energies are electronic, with no zero-point energy unless they say so. The slab is Rh64, with its lowest 32 atoms held, in a cell of 1.01 nm² by 22.5 Å, with a dipole correction. Its k-mesh is 2×2 shifted for structures and 3×3 shifted for energies, which are extrapolated from a Gaussian smearing of 0.2 eV. Each energy had a search for lower electronic states. rev-vdW-DF2's also tested for a magnet, and the other methods have spin only where it found one. Free molecules and solids were relaxed in rev-vdW-DF2 too, in cells and meshes of their own, and each method has one cutoff for them and the slab. Atoms count as bonded within 1.22 times the sum of their covalent radii plus 0.1 Å, and hollows of different stacking aren't told apart. Wavenumbers are with the slab held still, so by the reduced mass the stretch of a bond to one of its atoms is too low, by up to about half where that atom is much the lighter.", "search": "The learned potential PET-MAD relaxed 112 starts, which were made by docking it at random sites. It then tried 96 changes to the lowest. Another learned potential relaxed 144 more starts. DFT relaxed 2 of the proposed structures.", "known_errors": ["Against 9 binding energies of H, O and small molecules on Ru, Rh and Ir, derived from measurements, the mean absolute error was 0.33 eV (29% of the mean size) in rev-vdW-DF2, 0.49 (43%) in r²SCAN+rVV10, 0.33 (29%) in optB88-vdW and 0.29 (25%) in RPBE. In rev-vdW-DF2, all of them were too strong. RPBE's error is mostly that of NH₃ and two alkanes, which it binds too weakly or not at all. In rev-vdW-DF2, 7 differences between them of over 0.2 eV (0.61 on average) were 25% off, and 100% had the right sign. So rev-vdW-DF2 missed our pass mark (0.2 eV and 25%, with differences under 50% off and 85% right in sign). Trends between faces are barely tested. No measured case had a halogen, a precursor or a large ligand, or was on Mo or a compound.", "No measured case had B, Si, P, a bare cluster or a C–C scission, and the error in an energy of formation grows with each atom.", "A random 75 early fragments were searched again, about three times as hard and from another seed. In rev-vdW-DF2 that found a state over 0.1 eV lower (3% of a mean formation energy) in 6 of them, by at most 0.8 eV. The larger ones among them had had about 50 to 65 starts on PET-MAD, where later ones have 112."], "formation_energy_eV": {"reaction": "6 CH4(g) → ring-C6* + 12 H2(g)", "rev-vdW-DF2": 10.35, "r²SCAN+rVV10": 11.23, "optB88-vdW": 10.61, "RPBE": 12.43, "range": "2.08 eV, 19% of their mean size (0.88 eV without RPBE)", "signs": "agree"}, "formation_energy_per_atom_eV": {"rev-vdW-DF2": 1.73, "r²SCAN+rVV10": 1.87, "optB88-vdW": 1.77, "RPBE": 2.07}, "in_rev-vdW-DF2": {"bonded": "C to 2 Rh (×6)", "bonds_to_the_slab_Å": {"C1–Rh(s)": [2.01, 2.22], "C2–Rh(s)": [2.01, 2.22], "C3–Rh(s)": [2.01, 2.23], "C4–Rh(s)": [2.01, 2.23], "C5–Rh(s)": [2.01, 2.22], "C6–Rh(s)": [2.01, 2.22]}, "own_bonds_Å": {"C1–C2": 1.45, "C2–C3": 1.45, "C3–C4": 1.44, "C4–C5": 1.45, "C1–C6": 1.45, "C5–C6": 1.45}, "bader_charge_e": -0.94, "bader_charges_e": {"C1": -0.16, "C2": -0.16, "C3": -0.16, "C4": -0.16, "C5": -0.16, "C6": -0.16}, "work_function_eV": {"clean": 5.43, "with_it": 5.42}, "d_band_centre_of_the_bonded_atoms_when_clean_eV": -1.77, "largest_move_of_a_slab_atom_Å": 0.16, "wavenumbers_cm-1": "257 258 276 439 445 445 479 482 537 653 654 847 870 948 950 1083 1085 1149", "poses_and_their_eV_above_it_on_the_structures_mesh": [["C to 2 Rh (×6)", 0.0], ["C to 1 Rh (×3); C to 3 Rh (×3)", 2.2]], "structure_Å": "C1 0.00 0.00 1.63; C2 1.45 0.00 1.62; C3 2.17 -1.26 1.62; C4 1.45 -2.51 1.62; C5 0.00 -2.51 1.62; C6 -0.73 -1.26 1.63; Rh(s) -0.67 1.16 0.13; Rh(s) 0.72 -1.25 -0.06; Rh(s) 2.11 1.16 0.13; Rh(s) 3.51 -1.27 0.12; Rh(s) 2.13 -3.66 0.12; Rh(s) -0.68 -3.66 0.13; Rh(s) -2.06 -1.26 0.13"}, "run_times": ["a search for a fragment's poses with the learned potential PET-MAD (70 atoms): 678 s on 16 vCPUs (Intel Xeon).", "relaxations with a learned potential, and not DFT (70 atoms): 6 s on one shared H100.", "rev-vdW-DF2 relaxation of a slab, 3 runs (64 to 70 atoms): 27 to 68 s each on 16 vCPUs (AMD EPYC, Intel Xeon).", "rev-vdW-DF2 single point on a slab, with a search for lower electronic states, 3 runs (64 to 70 atoms): 21 to 321 s each on 16 vCPUs (AMD EPYC).", "r²SCAN+rVV10 single point on a slab, with a search for lower electronic states, 2 runs (64 to 70 atoms): 103 to 421 s each on 16 vCPUs (AMD EPYC).", "optB88-vdW single point on a slab, with a search for lower electronic states, 2 runs (64 to 70 atoms): 43 s each on 16 vCPUs (AMD EPYC).", "RPBE single point on a slab, with a search for lower electronic states, 2 runs (64 to 70 atoms): 26 to 105 s each on 16 vCPUs (AMD EPYC, Intel Xeon).", "rev-vdW-DF2 force constants of an adsorbate by finite differences in the DFT code (70 atoms): 435 s on 16 vCPUs (AMD EPYC)."]}